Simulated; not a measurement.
{"formula": "Ba4BiPO", "space_group": "I4mm", "property": "phonon spectrum", "method": {"name": "harmonic phonons by finite displacements in r²SCAN+rVV10", "program": "Our DFT code for the forces and phonopy 4.13 for the interpolation, with our own scripts for the force constants and sums", "known_error": "In our tests of r²SCAN, 11 of 136 crystals with a measured structure had an imaginary mode, and in 7 crystals whose lowest mode was at 20i to 73i cm⁻¹, VASP's lay within 9 cm⁻¹ of it."}, "notes": ["The force constants are from frozen waves at 4 distinct wavevectors, on a superlattice that is at least 10 Å across.", "The LO–TO splitting is from Born charges and ε∞ found by perturbation theory in our DFT code with r²SCAN.", "The optical frequencies at Γ are without the shift of the longitudinal modes.", "The zone's boundary is listed only where a wave doubles the cell.", "The dispersion's lines are in the reciprocal axes of the conventional cell, and run from Γ up to the wave that doubles the primitive cell. A point with * is interpolated, which is least sure for the lowest branches, and can make a real mode imaginary. At ζ = 0 the longitudinal modes have their shift for that direction.", "A negative frequency is an imaginary one.", "Wavevectors q are in the reciprocal axes of the conventional cell.", "The vibrations are calculated without spin–orbit coupling, which can shift them with such heavy atoms.", "The remaining notes are on the crystal's structure and ground state.", "The ground state's two gaps alone don't show whether spin–orbit coupling has inverted the bands.", "Without spin–orbit coupling, the gap in r²SCAN+rVV10 of a compound of Pb, Bi or Po can be far wider than the real one, as it is in PbTe and Bi₂Te₃.", "With spin–orbit coupling a gap in r²SCAN+rVV10 is usually too narrow, unless the bands are inverted, so it needn't be nearer the real one than the gap without."], "caution": "Some of these results are doubtful; see the notes after them.", "values": {"has_imaginary_modes": true, "most_imaginary_frequency_cm-1": -8, "most_imaginary_at": "q = (1/2, 1/2, 0)", "highest_frequency_cm-1": 369, "optical_frequencies_at_gamma_cm-1": [34, 34, 52, 52, 53, 72, 72, 79, 88, 99, 99, 118, 118, 127, 197, 242, 242, 280], "highest_longitudinal_frequency_at_gamma_cm-1": 317, "frequencies_at_zone_boundary_cm-1": {"q = (1/2, 1/2, 0)": [-8, 18, 29, 54, 58, 61, 62, 69, 74, 75, 80, 85, 101, 119, 144, 145, 173, 183, 260, 367, 368], "q = (0, 0, 1)": [25, 25, 29, 29, 52, 52, 53, 59, 62, 70, 70, 89, 100, 100, 119, 119, 134, 214, 242, 242, 315], "q = (1/2, 0, 1/2)": [28, 35, 44, 49, 58, 59, 67, 72, 77, 79, 92, 97, 102, 109, 125, 133, 178, 185, 254, 268, 369]}, "dispersion_cm-1": {"(ζ, 0, 0)": {"ζ = 0": [0, 0, 0, 34, 43, 52, 53, 53, 72, 73, 79, 88, 99, 111, 118, 127, 157, 197, 242, 280, 280], "ζ = 1/4*": [28, 29, 33, 39, 48, 57, 61, 69, 72, 77, 81, 89, 102, 116, 120, 132, 168, 189, 248, 274, 327], "ζ = 1/2*": [27, 35, 45, 49, 58, 59, 69, 70, 77, 78, 91, 97, 103, 109, 125, 133, 178, 185, 254, 268, 369], "ζ = 3/4*": [18, 33, 39, 41, 60, 60, 62, 64, 67, 72, 81, 90, 102, 117, 120, 124, 159, 194, 248, 282, 320], "ζ = 1": [25, 25, 29, 29, 52, 52, 53, 59, 62, 70, 70, 89, 100, 100, 119, 119, 134, 214, 242, 242, 315]}, "(ζ, ζ, 0)": {"ζ = 0": [0, 0, 0, 34, 43, 52, 53, 53, 72, 73, 79, 88, 99, 111, 118, 127, 157, 197, 242, 280, 280], "ζ = 1/8*": [16, 21, 34, 36, 44, 52, 57, 63, 75, 75, 78, 88, 101, 116, 123, 130, 157, 192, 261, 276, 297], "ζ = 1/4*": [19, 28, 38, 46, 55, 57, 61, 66, 75, 81, 88, 95, 96, 113, 134, 145, 158, 186, 268, 307, 330], "ζ = 3/8*": [15, 17, 37, 56, 57, 61, 62, 65, 74, 80, 84, 85, 104, 114, 142, 147, 168, 184, 262, 350, 357], "ζ = 1/2": [-8, 18, 29, 54, 58, 61, 62, 69, 74, 75, 80, 85, 101, 119, 144, 145, 173, 183, 260, 367, 368]}, "(0, 0, ζ)": {"ζ = 0": [0, 0, 0, 34, 34, 52, 52, 53, 72, 72, 81, 98, 99, 99, 118, 118, 128, 220, 242, 242, 317], "ζ = 1/4*": [8, 8, 16, 34, 34, 52, 52, 53, 71, 71, 81, 96, 99, 99, 118, 118, 129, 219, 242, 242, 316], "ζ = 1/2*": [16, 16, 32, 33, 33, 52, 52, 53, 71, 71, 79, 91, 99, 99, 119, 119, 131, 217, 242, 242, 316], "ζ = 3/4*": [22, 22, 31, 31, 47, 52, 52, 53, 70, 70, 72, 89, 100, 100, 119, 119, 133, 215, 242, 242, 315], "ζ = 1": [25, 25, 29, 29, 52, 52, 53, 59, 62, 70, 70, 89, 100, 100, 119, 119, 134, 214, 242, 242, 315]}}, "density_of_states": {"bin_width_cm-1": 20, "percent_of_modes": [3, 10, 14, 20, 11, 8, 6, 4, 3, 4, 0, 0, 2, 5, 1, 1, 1, 2, 2], "percent_imaginary": 0.1}, "mean_frequency_cm-1": null, "zero_point_energy_meV_per_atom": null, "vibrational_entropy_J_per_K_mol_atoms": null, "isochoric_heat_capacity_J_per_K_mol_atoms": null}, "structure": {"cell": {"a": 5.148, "c": 18.263}, "sites": [["Ba", "2a", 0, 0, 0], ["Ba", "2a", 0, 0, 0.3603], ["Ba", "4b", 0, 0.5, 0.1601], ["Bi", "2a", 0, 0, 0.8055], ["P", "2a", 0, 0, 0.536], ["O", "2a", 0, 0, 0.1389]], "relaxed_in": "r²SCAN+rVV10", "starting_structure": "a calculated one from the Open Quantum Materials Database"}, "ground_state": {"method": "r²SCAN+rVV10", "program": "our DFT code", "energy_above_hull_meV_per_atom": 2, "magnetic_order": "none"}, "notes_on_the_results": {"notes": ["There are imaginary modes at 1 of the 4 wavevectors that were calculated. The lowest calculated mode is 8i cm⁻¹ at q = (1/2, 1/2, 0). It has 97% of its kinetic energy on Ba. Ba moves furthest. So the crystal would probably distort at 0 K, unless zero-point motion prevents it. Heat can make such a structure stable, which harmonic phonons can't show.", "The sums over the modes don't count as values, since they need every mode to be real. With every imaginary mode taken as a real one of the same size, the sums over the zone give a mean frequency of 116 cm⁻¹, a zero-point energy of 21.6 meV per atom, and at 298 K an entropy of 46.6 and a heat capacity of 24.0 J/(K·mol of atoms). The lowest gap in the spectrum runs from 220 to 242 cm⁻¹."]}, "run_times": {"this_property": ["Our DFT code, r²SCAN+rVV10 single point (7 atoms, 256 k-points): 23 s on 4 vCPUs (AMD EPYC).", "Our DFT code, r²SCAN+rVV10 single point, 39 runs: from 13 s (7 atoms, 256 k-points) to 46 s (14 atoms, 128 k-points) on 16 vCPUs, summing to 15 min.", "Our DFT code, r²SCAN DFPT permittivity and Born charges with their ground state (7 atoms, 100 k-points, 600-point k-mesh for the density and further k-points of its own for the field's response): 57 s on 16 vCPUs (AMD EPYC).", "phonopy, phonon spectrum and thermal properties from given force constants (7 atoms): 2 s on 4 vCPUs (AMD EPYC).", "phonopy, phonon density of states from given force constants (7 atoms): 2 s on 4 vCPUs (AMD EPYC).", "phonopy, phonon dispersion from given force constants (7 atoms): 2 s on 4 vCPUs (AMD EPYC).", "Together these used 4.4 vCPU-hours."]}}